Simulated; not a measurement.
{"formula": "C12H13NO", "space_group": "P2_1", "property": "spin–orbit splittings at the band edges", "method": {"name": "r²SCAN with spin–orbit coupling", "program": "dft", "known_error": "In our tests on 11 semiconductors with no atom heavier than tellurium, r²SCAN's split-off energies were typically 5% under the measured ones (in Carrier and Wei, arXiv:cond-mat/0403409), while its gaps are usually too narrow, and its spin splittings have had only one test against measurement (Sakano et al., arXiv:1205.3005)."}, "notes": ["The bands, and so the gap, were made self-consistent with spin–orbit coupling, with no atom moved.", "Coordinates of k are in the reciprocal axes of the conventional cell.", "The remaining notes are on the crystal's structure and ground state.", "In a crystal of molecules, the gap in r²SCAN+rVV10 was typically 35 to 45% narrower than by G₀W₀ in our tests."], "values": {"r²SCAN_gap_without_the_coupling_eV": 2.04, "r²SCAN_gap_with_the_coupling_eV": 2.04, "valence_top_at": "zone-boundary point k = (0, 0, 0.5)", "conduction_bottom_at": "zone-boundary point k = (0, 0, 0.5)", "valence_spin_splitting_meV": 0, "valence_spin_splitting_coefficient_α_eV_Å": "under 0.05", "conduction_spin_splitting_meV": 0, "conduction_spin_splitting_coefficient_α_eV_Å": "under 0.05"}, "structure": {"cell": {"a": 6.902, "b": 8.247, "c": 8.263, "beta": 100.36}, "sites": [["C", "2a", 0.0132, 0, 0.1215], ["C", "2a", 0.0032, 0.1656, 0.5446], ["C", "2a", 0.0481, 0.6077, 0.7631], ["C", "2a", 0.0841, 0.1595, 0.387], ["C", "2a", 0.1236, 0.4586, 0.0204], ["C", "2a", 0.1665, 0.1394, 0.693], ["C", "2a", 0.2439, 0.6629, 0.7917], ["C", "2a", 0.2727, 0.2056, 0.3853], ["C", "2a", 0.3137, 0.518, 0.0472], ["C", "2a", 0.3302, 0.2621, 0.6905], ["C", "2a", 0.376, 0.621, 0.9322], ["C", "2a", 0.4008, 0.27, 0.529], ["H", "2a", 0.0687, 0.7832, 0.4455], ["H", "2a", 0.1137, 0.5753, 0.4595], ["H", "2a", 0.0766, 0.3763, 0.1082], ["H", "2a", 0.1078, 0.1505, 0.8068], ["H", "2a", 0.2166, 0.8398, 0.0705], ["H", "2a", 0.2244, 0.0161, 0.6882], ["H", "2a", 0.2925, 0.7395, 0.6997], ["H", "2a", 0.2786, 0.9266, 0.2595], ["H", "2a", 0.2764, 0.3839, 0.7115], ["H", "2a", 0.3313, 0.2041, 0.2721], ["H", "2a", 0.415, 0.4822, 0.1577], ["H", "2a", 0.4573, 0.2423, 0.7876], ["H", "2a", 0.5266, 0.6642, 0.951], ["O", "2a", 0.4408, 0.836, 0.481], ["N", "2a", 0.1977, 0.9341, 0.1441]], "relaxed_in": "r²SCAN+rVV10", "starting_structure": "a measured one from the Crystallography Open Database"}, "ground_state": {"method": "r²SCAN+rVV10", "program": "dft", "energy_above_hull_meV_per_atom": 151, "magnetic_order": "none"}, "notes_on_the_results": {"notes": ["Without the coupling, neither edge is a threefold level that lies clear of the other bands, so no split-off energy is given.", "Spins at the valence edge: the band's two branches lie within 1 meV of each other. Near the zone-boundary point k = (0, 0, 0.5) they have no splitting that is linear in k, or one with a coefficient under 0.05 eV Å. The fit gives about 0.006, which is too small to be resolved here.", "Spins at the conduction edge: the band's two branches lie within 1 meV of each other. Near the zone-boundary point k = (0, 0, 0.5) they have no splitting that is linear in k, or one with a coefficient under 0.05 eV Å.", "The remaining notes are on the crystal's structure and ground state.", "Its volume ends 5% smaller than in the measured structure from which it began. The calculation leaves out thermal and zero-point expansion."]}, "run_times": {"this_property": ["r²SCAN single point, 2 runs (54 atoms): 13 s (24 k-points) and 25 s (90 k-points) on 16 vCPUs (Intel Xeon).", "r²SCAN single point with band energies, 2 runs (54 atoms, 24 k-points): 21 s (bands at 24 k-points) and 57 s (bands at 74 k-points) on 16 vCPUs (Intel Xeon).", "r²SCAN+SOC single point with band energies (54 atoms, 24 k-points, with a search for the band edges over many further k-points): 2.0 min on 16 vCPUs (Intel Xeon).", "Together these used 63 vCPU-minutes."]}}